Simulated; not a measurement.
{"formula": "YZrSb2", "space_group": "R-3m", "property": "orbital make-up of the electronic states", "method": {"name": "r²SCAN+rVV10, with Löwdin's projections of the states", "program": "our DFT code", "known_error": "In our tests on 61 crystals, our DFT code and VASP agreed within 0.05 eV on a centre and 1 point on a share nine times in ten, but another choice of orbitals often changes a share by 10 to 60% of itself, and typically moves a centre by 0.1 eV, or by 0.3 for an early metal's d and 0.7 for a metal's p."}, "notes": ["Our DFT code projects the states on free atoms' orbitals, made orthogonal by Löwdin's method, and our own script averages over energy, so counts and shares are approximate.", "A shell's centre is the mean energy of the middle 80% of its filled states, over all its element's atoms, and its marks are the means around their 10% and 90% points. Its count includes its share of the bonds, so a formally empty shell has one too.", "Energies are from the Fermi level, and states are counted down to −17 eV. A shell may have gaps between its marks, so its centre is a mean and needn't be a level. Weight in a distant band can pull a mark far out, and the centre too.", "Densities of states are of both spins, and are converged to about 5%, except beside narrow peaks and in dips. Those at the Fermi level are averaged over about 0.1 eV, so beside a steep edge they take in its tail.", "The rest of the states lies in shells that aren't named, such as most elements' outer s, or in no orbital, as between the atoms. Most metals' empty p shells aren't projected on, so their neighbours' counts and shares take in part of that weight.", "The d shell of Y is wide enough to take in part of the neighbours' states, so its weight in the filled states and at the Fermi level can be too high.", "These states are calculated without spin–orbit coupling, which would split Sb 5p."], "structure": {"cell": {"a": 4.216, "c": 20.924}, "sites": [["Y", "3a", 0, 0, 0], ["Zr", "3b", 0, 0, 0.5], ["Sb", "6c", 0, 0, 0.2455]], "relaxed_in": "r²SCAN+rVV10", "starting_structure": "a calculated one from the Alexandria database"}, "values": {"filled_shells": {"Y 4d": {"electrons_per_atom": 2.1, "centre_eV": null, "lower_mark_eV": null, "upper_mark_eV": -0.9}, "Zr 4d": {"electrons_per_atom": 3.0, "centre_eV": -2.75, "lower_mark_eV": null, "upper_mark_eV": -0.4}, "Sb 5s": {"electrons_per_atom": 1.5, "centre_eV": -9.96, "lower_mark_eV": -10.6, "upper_mark_eV": -8.9}, "Sb 5p": {"electrons_per_atom": 3.8, "centre_eV": -3.19, "lower_mark_eV": -4.6, "upper_mark_eV": -1.8}}, "states_at_the_fermi_level_per_eV_per_atom": 0.56, "mean_states_per_eV_per_atom_in_ranges_from_the_fermi_level": {"−1.5 to 0 eV": 0.23, "−0.3 to 0 eV": 0.42, "0 to 0.3 eV": 0.55, "0 to 1.5 eV": 0.87}, "shares_at_the_fermi_level_percent": {"Zr 4d": 64, "Y 4d": 19, "Sb 5p": 12, "Sb 5s": 1, "the rest": 5}, "states_at_the_fermi_level_per_eV_per_atom_of_its_element": {"Y 4d": 0.42, "Zr 4d": 1.41, "Sb 5s": 0.008, "Sb 5p": 0.13}}, "ground_state": {"method": "r²SCAN+rVV10", "program": "our DFT code", "energy_above_hull_meV_per_atom": 65, "magnetic_order": "none"}, "notes_on_the_results": {"notes": ["Part of Y 4d lies far down, among the s bands, which pull its lower mark down to −8.3 eV, and can pull its centre too, which comes out at −3.11 eV, so neither is given as a value.", "Part of Zr 4d lies far down, among the s bands, which pull its lower mark down to −6.6 eV, so that isn't given as a value.", "Within 1.5 eV of the Fermi level the density of states, per eV and atom and averaged over about 0.1 eV, is highest (1.72) at +1.35 eV. Within 1.5 eV of the Fermi level it is lowest (0.14) at −1.05 eV."]}, "run_times": {"this_property": ["Our DFT code, r²SCAN+rVV10 single point with density of states (4 atoms, 10×10×10 k-mesh, 18×18×18 k-mesh for the density of states): 24 s on 16 vCPUs (Intel Xeon)."]}}